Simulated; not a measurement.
{"formula": "ScMnRuAl", "space_group": "F-43m", "property": "band gap and magnetic moments under pressure", "method": {"name": "r²SCAN, from cells of slightly less and more volume with the shape and atoms relaxed, at 0 K", "program": "dft", "known_error": "In our tests of r²SCAN on nine mostly stiff crystals without moments, the gap's dE/d ln V was on average 1.0 eV from the measured one and its dE/dP 7 meV per GPa, though a soft crystal's error per GPa can be many times that, and those tests say nothing of a magnet's slopes."}, "notes": ["The remaining notes are on the crystal's structure and ground state.", "r²SCAN can choose the wrong magnetic order, or give one to a crystal that really has none."], "caution": "Some of these results are doubtful; see the notes after them.", "structure": {"cell": {"a": 6.254}, "sites": [["Sc", "4a", 0, 0, 0], ["Mn", "4c", 0.25, 0.25, 0.25], ["Ru", "4d", 0.75, 0.75, 0.75], ["Al", "4b", 0.5, 0.5, 0.5]], "relaxed_in": "r²SCAN", "starting_structure": "a calculated one from the Open Quantum Materials Database"}, "values": {"gap_slope_with_pressure_meV_per_GPa": 0.6, "gap_slope_with_log_volume_eV": -0.07, "least_direct_gap_slope_with_log_volume_eV": -0.36, "log_moment_slope_with_log_volume": 0.76, "hydrostatic_bulk_modulus_GPa": 134}, "ground_state": {"method": "r²SCAN", "program": "dft", "energy_above_hull_meV_per_atom": 2, "band_gap_eV": 0.06, "magnetic_order": "antiferromagnetic"}, "notes_on_the_results": {"notes": ["With 1% less and more volume (steps of 0.01 in ln V), and the shape and atoms relaxed, in the same magnetic order, the pressure changes by +1.37 and −1.31 GPa, which is a bulk modulus of 134 GPa.", "The r²SCAN gap changes by +1 meV when squeezed and by −1 meV when stretched, so dE/d ln V is −0.07 eV and dE/dP is 0.6 meV per GPa.", "The least direct gap changes by +4 meV when squeezed and by −4 meV when stretched, so its dE/d ln V is −0.36 eV and its dE/dP is 2.7 meV per GPa.", "The integral of the spin density's size, which is 1.11 μB per atom, changes by −0.76% when squeezed and by +0.75% when stretched, so d ln m/d ln V is 0.76.", "A slope of under 1 eV in the volume is within the method's error, so even its sign is unsure.", "The remaining notes are on the crystal's structure and ground state.", "Calculated moments can open a gap as narrow as this crystal's in one that is really a metal, as r²SCAN's do in TaSe₂, though a real gap may also be wider."]}, "run_times": {"this_property": ["r²SCAN relaxation in a fixed cell, 5 runs (8 atoms, 864 k-points, spin-polarised): from 19 s (1 step) to 55 s (2 steps) on 16 vCPUs (Intel Xeon), summing to 2.8 min.", "r²SCAN single point with band energies, 3 runs (8 atoms, 864 k-points, bands at 183 k-points, spin-polarised): 21 to 23 s each on 16 vCPUs (Intel Xeon), summing to 67 s.", "Together these used 63 vCPU-minutes."]}}